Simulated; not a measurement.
{"material": "amorphous As₄₄In₁₈S₃₈", "nominal_atomic_percent": {"As": 44.0, "In": 18.0, "S": 38.0}, "how_its_cells_were_made": "A learned potential (a NEP) cooled 6 melts of about 100 atoms (starting temperature 1200 K) at 0.7 K/ps, under 0.3 GPa, and another, PET-MAD, annealed them. VASP, in r²SCAN+rVV10 without spin, then relaxed each glass's atoms and volume at 0 K. The melts were cooled under a load, which was chosen to bring six trial glasses near their measured densities. So fast a quench leaves more disorder than a real glass has, and the composition may really crystallise or unmix.", "cell": "Number 4 of 6. One cell's values scatter about the glass's.", "atoms_in_the_cell": {"As": 44, "In": 18, "S": 38}, "structure": {"method": "A learned potential's quench, last relaxed in r²SCAN+rVV10 by our DFT code.", "cubic_cell_side_angstrom": 13.636, "positions_angstrom": {"As": [[12.5, 4.2, 1.2], [10.22, 4.58, 10.97], [11.98, 8.87, 10.22], [10.7, 6.94, 11.46], [2.26, 8.66, 12.4], [1.37, 8.0, 2.74], [9.94, 5.58, 3.22], [7.08, 5.29, 13.07], [1.79, 9.27, 4.85], [0.99, 1.22, 8.77], [2.02, 4.83, 1.64], [12.43, 11.2, 8.52], [10.9, 11.83, 12.04], [0.51, 11.24, 10.29], [8.46, 7.53, 10.6], [1.02, 4.27, 3.97], [12.82, 10.22, 12.1], [10.06, 4.55, 0.98], [4.35, 7.95, 1.78], [0.17, 0.02, 10.75], [4.61, 5.6, 12.8], [10.23, 7.02, 0.27], [9.92, 0.57, 6.64], [13.31, 9.49, 1.72], [7.8, 5.11, 10.65], [1.58, 6.6, 11.22], [13.08, 9.68, 5.45], [4.64, 8.09, 12.91], [12.88, 6.83, 3.18], [0.56, 11.75, 2.3], [4.27, 13.43, 4.9], [10.92, 4.66, 8.56], [11.51, 13.03, 9.92], [13.19, 5.75, 5.37], [2.99, 3.16, 5.14], [0.51, 7.91, 9.38], [11.29, 4.19, 4.79], [4.47, 5.46, 1.74], [12.73, 2.81, 3.29], [7.9, 7.63, 13.07], [13.11, 11.96, 4.62], [11.72, 8.96, 3.54], [2.3, 9.53, 10.03], [3.23, 0.3, 8.31]], "In": [[4.22, 7.34, 6.88], [13.53, 13.24, 7.02], [1.12, 1.54, 0.08], [10.52, 12.4, 1.92], [4.36, 13.29, 1.39], [13.37, 3.83, 11.43], [9.2, 7.69, 7.44], [7.54, 0.47, 3.36], [7.27, 13.46, 13.01], [8.01, 3.61, 6.13], [6.71, 1.21, 8.67], [4.52, 4.12, 8.21], [6.9, 6.73, 4.69], [7.46, 10.3, 1.82], [7.81, 11.28, 9.71], [4.77, 10.94, 8.23], [7.58, 10.35, 5.98], [3.9, 1.25, 11.68]], "S": [[10.92, 12.22, 4.39], [11.9, 1.49, 6.59], [9.17, 1.68, 4.74], [6.68, 12.59, 7.59], [9.01, 2.18, 8.09], [5.35, 2.7, 10.12], [8.05, 13.62, 10.71], [13.52, 6.04, 12.59], [7.9, 4.64, 3.69], [8.77, 8.31, 4.98], [5.77, 2.62, 6.59], [2.4, 2.62, 1.91], [9.24, 10.22, 7.79], [5.94, 11.53, 0.26], [6.64, 7.97, 2.24], [5.87, 9.84, 10.08], [3.68, 11.91, 3.41], [2.26, 0.98, 5.12], [7.57, 5.81, 7.28], [2.12, 3.03, 11.91], [12.41, 2.38, 13.31], [11.41, 6.82, 8.0], [8.88, 0.58, 1.23], [12.79, 13.01, 1.12], [7.46, 11.7, 3.91], [13.02, 4.02, 9.02], [9.8, 10.21, 1.16], [2.46, 13.14, 13.41], [4.53, 6.4, 9.1], [5.53, 1.53, 13.55], [2.27, 3.84, 7.13], [4.61, 6.01, 4.85], [9.33, 10.34, 11.48], [1.82, 7.74, 6.47], [2.72, 11.98, 7.27], [5.22, 1.27, 3.29], [5.21, 9.56, 6.14], [3.77, 12.88, 10.24]]}}, "density": {"method": "The volume that VASP's r²SCAN+rVV10 gave after the learned potential's quench.", "known_error": "It was about 4% under the measured density in 32 chalcogenide glasses and films.", "g_per_cm3": 4.31}, "thermal_conductivity": {"method": "Calculated by the harmonic theory of Allen and Feldman, in r²SCAN+rVV10 without spin, by our plane-wave PAW DFT code. That relaxed the cell's atoms again at its volume, to 0.003 eV/Å, and found its force constants by perturbation theory, at 300 eV and Γ. They were interpolated to 4×4×4 wavevectors, with the long-ranged forces of the Born charges. A mode's diffusivity sums its couplings to the others by the heat flux, and we gave that sum's delta function a Gaussian's standard deviation of 0.55 meV, which is four spacings of the lower half of the modes. The modes have Bose–Einstein statistics, and the structure is frozen at every temperature. Anharmonicity, the long free paths of sound waves, any electrons' heat and a film's interfaces are left out.", "known_error": "It usually reads low, and it failed its check on changes. For about 35 chalcogenide glasses and films at room temperature, it gave a median of about 0.75 of the measured value, and 0.6 to 1.15 for eight in ten. Most bulk selenides read about 0.7, as did Ge₂Sb₂Te₅, the best-measured film, while one laboratory's films and two Te-rich glasses mostly read high. It followed the changes among bulk Ge–Ga–Se glasses, but among like tellurides it did worse than assuming none. Other temperatures are unchecked, and many such glasses soften or crystallise below 600 K.", "at_300_k_w_per_m_k": 0.207, "along_x_y_and_z_at_300_k_w_per_m_k": [0.236, 0.188, 0.199], "by_temperature_w_per_m_k": {"100 K": 0.173, "150 K": 0.191, "200 K": 0.2, "250 K": 0.205, "300 K": 0.207, "400 K": 0.21, "500 K": 0.212, "600 K": 0.213}}, "dielectric_response": {"method": "Perturbation theory in r²SCAN+rVV10 by our DFT code, on one shifted k-point, with the ions' part from the harmonic modes at Γ. One soft mode can dominate that part in a cell.", "known_error": "These weren't checked against measurements, and defect levels in a quenched cell's gap can inflate them. In 99 chalcogenide cells the electronic constant was a median 6% above that of a method in VASP, and the static one 9%. In this cell, the program warned that the k-points may be too few for this response.", "electronic_dielectric_constant": 8.73, "static_dielectric_constant": 16.6, "mean_born_charges_e": {"As": 0.51, "In": 3.25, "S": -2.13}}, "run_times": ["r²SCAN+rVV10 relaxation, perturbation theory with a field and Allen–Feldman sums in our DFT code (100 atoms): 710 s on 16 vCPUs (AMD EPYC)."]}